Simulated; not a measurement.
{"formula": "SrCaGe2N4", "space_group": "I-4", "property": "lattice thermal conductivity", "of": {"temperature_K": 300}, "method": {"name": "harmonic phonons by finite displacements in r²SCAN", "program": "Our DFT code for the forces and phonopy 4.13 for the interpolation, with our own scripts for the force constants and sums", "known_error": "In our tests of r²SCAN, 11 of 136 crystals with a measured structure had an imaginary mode, and in 7 crystals whose lowest mode was at 20i to 73i cm⁻¹, VASP's lay within 9 cm⁻¹ of it."}, "notes": ["Wavevectors q are in the reciprocal axes of the conventional cell.", "The remaining notes are on the crystal's structure and ground state.", "The gap in r²SCAN is typically 20 to 30% too narrow, by our tests."], "structure": {"cell": {"a": 5.532, "c": 7.189}, "sites": [["Sr", "2a", 0, 0, 0], ["Ca", "2c", 0, 0.5, 0.25], ["Ge", "2b", 0, 0, 0.5], ["Ge", "2d", 0, 0.5, 0.75], ["N", "8g", 0.1602, 0.2419, 0.6326]], "relaxed_in": "r²SCAN", "starting_structure": "a calculated one from the Open Quantum Materials Database"}, "values": {"conductivity_W_per_m_K": null}, "ground_state": {"method": "r²SCAN", "program": "our DFT code", "energy_above_hull_meV_per_atom": 27, "magnetic_order": "none"}, "notes_on_the_results": {"notes": ["No conductivity was calculated, since the Boltzmann equation needs every phonon to be real.", "There are imaginary modes at 1 of the 4 wavevectors that were calculated. The lowest calculated mode is 32i cm⁻¹ at the zone-boundary point q = (0, 0, 1). It has 36% of its kinetic energy on N, 35% on Sr, 17% on Ca and 11% on Ge. N moves furthest. So the crystal would distort at 0 K, unless zero-point motion prevents it. Heat can make such a structure stable, which harmonic phonons can't show."]}, "run_times": {"this_property": ["Our DFT code, r²SCAN single point, 59 runs: from 7 s (8 atoms, 128 k-points) to 28 s (16 atoms, 64 k-points) on 4 vCPUs (AMD EPYC), summing to 19 min.", "Our DFT code, r²SCAN DFPT permittivity and Born charges with their ground state (8 atoms, 96 k-points, further k-points of its own for the field's response): 24 s on 4 vCPUs (AMD EPYC).", "phonopy, phonon spectrum and thermal properties from given force constants (8 atoms): 3 s on 4 vCPUs (AMD EPYC).", "phonopy, phonon density of states from given force constants (8 atoms): 2 s on 4 vCPUs (AMD EPYC).", "Together these used 77 vCPU-minutes."]}}